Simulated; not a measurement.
{"material": "amorphous Si₆₅Na₂₂Ba₁₃ oxide", "family": "silicate glasses and oxynitrides", "design": {"base": "Si", "second": "Na", "second_percent": 22, "third": "Ba", "third_percent": 13, "fourth": null, "fourth_percent": 0, "nitrogen": 0}, "nominal_atomic_percent": {"Ba": 5.12, "Na": 8.66, "O": 60.63, "Si": 25.59}, "method": "One cell of this glass, which learned potentials quenched from the melt and DFT then relaxed. One cell's values scatter about the glass's. Springs kept the hot anions from pairing. So fast a quench leaves more disorder than a real glass has, and the composition may really crystallise or unmix. VASP then calculated the cells in r²SCAN+rVV10 at one k-point, without spin. A cell counts as relaxed if no force is over 0.15 eV/Å. A learned potential proposes how the ions follow a strain or a field, and directions in which it slides are pinned. That can leave one cell's modulus a fifth too high. The moduli are Voigt's averages, an upper bound. Neighbours are counted within 1.32 times the cation's usual distance to its three nearest anions, and their means are over the cations. The mean bond length averages each kind of bond's median. The formation energy is from the elements' crystals and molecules, whose runs had their own cutoff and k-meshes, with no correction. The electrons' responses are plain r²SCAN's. The spectrum is of independent electrons on a finer mesh, with the empty bands raised by HSE06's shift. Tauc's line is fitted where α is 30,000 to 200,000 per cm, and no gap is given where it ends well below the cells' lowest transitions. The index is at 633 nm, from ε∞ in a finite field, with that spectrum's dispersion.", "check_against_measurements": {"summary": "Against measurements on dense films and bulk glasses of oxides and oxynitrides, this method's mean error, and its root-mean-square error in a change, were: density 1% low and 5% (45 cases); Young's modulus 18% low and 21% (29 cases); index 1% high and 3% (34 cases); dielectric constant κ 3% low and 37% (76 cases); Tauc gap 13% low and 23% (31 cases, and 1 with no value). Over amorphous materials of all sorts, they were 1% high and 2% for 50 bond lengths, and 1% high and 13% for 53 coordination numbers. No formation energy or thermal conductivity was compared.", "properties": {"density": {"bar": "met", "least_change_taken_as_resolved": "12%"}, "Young's modulus": {"bar": "missed, with an error in a change of 21% (23% among films), against a bar of 11% and 64% for predicting no change", "least_change_taken_as_resolved": "26%"}, "refractive index": {"bar": "missed, with an error in a change of 4.1% among films, against a bar of 3.5% and 19% for predicting no change", "least_change_taken_as_resolved": "7%"}, "dielectric constant κ": {"bar": "missed, with an error in a change of 37% (45% among films), against a bar of 15% and 90% for predicting no change", "least_change_taken_as_resolved": "57%"}, "Tauc gap": {"bar": "missed, with an error in a change of 23%, against a bar of 9% and 39% for predicting no change", "least_change_taken_as_resolved": "26%"}, "mean bond length": {"bar": "missed, with an error in a change of 2.7% among films, against a bar of 2% and 22% for predicting no change", "least_change_taken_as_resolved": "4%"}, "mean coordination number": {"bar": "missed, with an error in a change of 13% (15% among films), against a bar of 10% and 69% for predicting no change", "least_change_taken_as_resolved": "17%"}}}, "atoms_in_the_cell": {"Ba": 5, "Na": 8, "O": 59, "Si": 25}, "density_g_per_cm3": 2.806, "youngs_modulus_gpa": 43.812, "mean_coordination": 4.342, "mean_bond_length_angstrom": 1.983, "formation_energy_ev_per_atom": -2.919, "static_dielectric_constant": 5.817, "refractive_index": 1.526, "tauc_gap_ev": 5.692, "bulk_modulus_gpa": 28.288, "shear_modulus_gpa": 17.64, "electronic_dielectric_constant": 2.296, "hse06_gap_between_levels_at_gamma_ev": 5.071, "failures": [], "structure_from_the_learned_potential": {"cubic_cell_side_angstrom": 11.53, "positions_angstrom": {"Ba": [[3.78, 2.836, 8.388], [10.498, 9.659, 0.442], [6.135, 0.573, 5.906], [2.423, 6.967, 7.058], [4.201, 8.744, 0.175]], "Na": [[9.602, 3.567, 0.102], [6.871, 3.572, 2.557], [7.63, 6.079, 0.921], [8.086, 4.185, 8.796], [1.291, 8.376, 3.205], [10.299, 7.893, 8.295], [8.684, 10.56, 8.519], [9.135, 9.222, 4.635]], "O": [[7.387, 3.902, 0.285], [7.371, 1.333, 11.155], [9.762, 2.787, 4.711], [5.5, 2.974, 6.29], [5.983, 8.662, 9.441], [8.011, 5.479, 3.057], [10.446, 0.509, 0.105], [8.163, 11.075, 1.543], [0.284, 6.287, 8.156], [9.763, 3.143, 7.192], [4.051, 0.438, 7.513], [5.685, 5.472, 5.293], [7.709, 10.293, 10.604], [4.147, 9.282, 7.624], [0.552, 3.551, 8.282], [3.097, 10.513, 9.567], [4.841, 7.928, 4.87], [0.24, 5.794, 3.186], [3.494, 4.692, 6.539], [10.799, 9.764, 3.014], [6.363, 0.804, 2.926], [2.908, 3.273, 11.08], [0.846, 7.329, 5.191], [0.303, 2.75, 11.266], [4.224, 3.708, 4.087], [6.773, 9.987, 7.257], [1.791, 10.506, 7.231], [11.37, 10.758, 5.42], [1.577, 3.557, 3.726], [8.351, 11.316, 4.304], [1.539, 10.862, 3.431], [5.724, 9.747, 3.06], [9.83, 6.921, 4.515], [6.747, 8.023, 0.247], [1.37, 4.582, 1.253], [8.709, 1.88, 2.573], [10.347, 1.767, 9.318], [3.463, 8.445, 2.645], [3.777, 10.292, 4.665], [6.104, 3.091, 9.565], [5.755, 10.993, 0.69], [1.656, 10.018, 0.133], [5.211, 2.428, 0.51], [5.854, 7.405, 7.164], [1.238, 5.058, 10.217], [11.069, 0.936, 3.358], [7.433, 7.32, 4.999], [3.201, 0.738, 11.461], [1.06, 0.584, 9.992], [8.529, 4.955, 5.667], [10.117, 4.772, 9.698], [10.833, 3.415, 2.388], [8.71, 8.123, 9.818], [3.885, 11.474, 2.409], [3.012, 1.373, 4.406], [3.113, 2.452, 2.015], [0.148, 1.138, 7.155], [10.749, 10.178, 7.911], [11.129, 4.884, 5.564]], "Si": [[1.426, 3.92, 11.314], [5.961, 7.015, 5.595], [4.41, 9.011, 3.769], [3.267, 10.662, 7.928], [7.346, 8.62, 10.428], [0.632, 4.33, 2.655], [0.215, 11.003, 7.008], [11.324, 6.274, 4.702], [10.143, 2.233, 3.265], [5.45, 11.151, 2.278], [4.711, 4.19, 5.627], [2.999, 2.8, 3.581], [11.472, 10.956, 3.818], [9.807, 3.967, 5.794], [2.176, 11.196, 10.741], [11.274, 1.342, 10.605], [2.983, 11.409, 3.774], [8.016, 0.433, 2.926], [8.397, 6.09, 4.444], [5.761, 8.92, 7.837], [0.021, 5.005, 9.059], [7.291, 11.375, 0.175], [3.634, 2.169, 0.522], [6.525, 2.791, 11.064], [11.01, 2.377, 7.959]]}}, "structure_relaxed_by_dft": {"cubic_cell_side_angstrom": 11.419, "positions_angstrom": {"Ba": [[3.62, 2.796, 8.236], [10.485, 9.67, 0.481], [5.934, 0.472, 5.799], [2.387, 6.938, 6.923], [4.011, 8.315, 0.175]], "Na": [[9.601, 3.337, 0.099], [6.729, 3.506, 2.399], [7.689, 5.958, 0.876], [8.056, 5.051, 9.29], [1.219, 8.371, 3.106], [10.068, 7.932, 8.255], [8.467, 10.896, 8.483], [8.981, 9.158, 4.637]], "O": [[7.44, 3.788, 0.037], [7.293, 1.126, 10.849], [9.693, 2.886, 4.626], [5.356, 2.864, 6.176], [5.803, 8.548, 9.417], [7.904, 5.369, 2.994], [10.412, 0.677, 0.224], [8.118, 10.944, 1.497], [0.249, 6.374, 8.143], [9.723, 3.176, 7.136], [3.918, 0.39, 7.471], [5.687, 5.373, 5.254], [7.771, 9.933, 10.538], [4.081, 9.135, 7.501], [0.606, 3.626, 8.226], [3.061, 10.247, 9.512], [4.721, 7.801, 4.9], [0.253, 5.798, 3.122], [3.41, 4.668, 6.376], [10.605, 9.713, 3.007], [6.266, 0.725, 2.824], [3.116, 3.371, 10.987], [0.801, 7.406, 5.104], [0.557, 2.748, 11.109], [4.217, 3.697, 3.947], [6.709, 9.899, 7.28], [1.684, 10.316, 7.219], [11.162, 10.693, 5.434], [1.562, 3.53, 3.664], [8.264, 11.256, 4.272], [1.469, 10.745, 3.448], [5.653, 9.564, 3.047], [9.703, 6.912, 4.372], [6.551, 7.8, 0.32], [1.459, 4.644, 1.225], [8.596, 1.897, 2.516], [10.327, 1.824, 9.286], [3.375, 8.266, 2.651], [3.719, 10.166, 4.63], [5.87, 2.921, 9.419], [5.701, 10.719, 0.618], [1.734, 9.948, 0.294], [5.326, 2.351, 0.595], [5.857, 7.297, 7.141], [1.465, 5.124, 10.08], [10.961, 0.984, 3.349], [7.322, 7.296, 4.887], [3.283, 0.779, 11.225], [1.07, 0.462, 9.918], [8.449, 4.999, 5.633], [10.208, 4.804, 9.856], [10.752, 3.418, 2.271], [8.343, 7.49, 9.694], [3.807, 11.277, 2.331], [3.004, 1.352, 4.341], [3.084, 2.382, 1.942], [0.22, 1.184, 7.135], [10.511, 10.208, 7.952], [11.048, 4.954, 5.538]], "Si": [[1.61, 3.969, 11.186], [5.903, 6.92, 5.565], [4.327, 8.857, 3.758], [3.177, 10.478, 7.877], [7.172, 8.318, 10.363], [0.654, 4.338, 2.587], [0.149, 10.93, 7.014], [11.202, 6.312, 4.622], [10.035, 2.274, 3.196], [5.371, 10.93, 2.197], [4.654, 4.129, 5.518], [2.983, 2.769, 3.501], [11.295, 10.886, 3.834], [9.73, 4.02, 5.758], [2.246, 11.046, 10.685], [11.283, 1.367, 10.538], [2.933, 11.273, 3.717], [7.923, 0.432, 2.869], [8.285, 6.054, 4.352], [5.686, 8.808, 7.804], [0.122, 5.071, 9.046], [7.233, 11.099, 0.114], [3.737, 2.161, 0.49], [6.509, 2.64, 10.833], [10.958, 2.439, 7.913]]}}, "run_times": ["melt and quench on the learned potential PET-MAD-S 1.6 (with VASP's single points, to correct its pressure), 6 runs (97 to 103 atoms): 6,855 to 7,268 s each on 4 vCPUs (AMD EPYC).", "r²SCAN+rVV10 relaxation in VASP, 6 runs (97 to 103 atoms): 733 to 5,007 s each on 16 vCPUs (AMD EPYC, Intel Xeon).", "r²SCAN response to a field in VASP, 4 runs (97 to 103 atoms): 869 to 2,387 s each on 16 vCPUs (AMD EPYC, Intel Xeon).", "r²SCAN response to a field in VASP (again, by damped steps, as the Born charges had missed their sum rule), 2 runs (97 atoms): 1,103 to 3,119 s each on 16 vCPUs (AMD EPYC, Intel Xeon).", "r²SCAN+rVV10 force constants in VASP, 4 runs (97 to 103 atoms): 839 to 1,361 s each on 16 vCPUs (AMD EPYC, Intel Xeon).", "r²SCAN+rVV10 elastic constants in VASP, 5 runs (97 to 103 atoms): 1,803 to 2,323 s each on 16 vCPUs (AMD EPYC, Intel Xeon).", "HSE06 levels in VASP, 4 runs (97 to 103 atoms): 129 to 277 s each on 16 vCPUs (AMD EPYC, Intel Xeon).", "r²SCAN optical spectrum in VASP, 4 runs (97 to 103 atoms): 404 to 1,097 s each on 16 vCPUs (AMD EPYC, Intel Xeon).", "r²SCAN+rVV10 elastic constants in VASP, with no result: 1,615 s on 16 vCPUs (AMD EPYC)."]}